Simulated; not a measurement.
{"series": "Cu(hfac)2* → Cu(hfac)* + hfac* (hfac is hexafluoroacetylacetonate, C5HO2F6) on θ-CuAl₂(001)", "what_changes": "the layer that covers the face", "about": "These values are gathered from the members' own records, and the series may have further members that aren't given here. A pair of members is compared in the methods that have both. The methods disagree on it if two put it in opposite orders, each by more than any stated margin, and it's otherwise too close to tell if one is within that margin. Signs are counted likewise. A percentage is null where the mean size is within the margin. Agreement between methods doesn't show that they're right.", "quantities": [{"quantity": "the top above the free molecule, in eV", "methods_and_checks": ["Plane-wave PAW DFT. rev-vdW-DF2 made the structures and vibrations, from starts that learned potentials proposed, and r²SCAN+rVV10, optB88-vdW and RPBE are single points on those structures. optB88-vdW is close kin to rev-vdW-DF2, so their agreement shows little. RPBE has no dispersion, so it binds large fragments too weakly, to the slab and to each other. A star marks what is adsorbed. Energies are electronic, with no zero-point energy unless they say so. PET-MAD ran with D3 dispersion. A covered cell keeps its whole layer, and no barrier to getting through that is counted. Against 15 barriers of small molecules on Ru, Rh, Ir and NiAl, derived from measurements (three are those of functionals that match molecular beams, one of them RPBE), the mean absolute error was 0.41 eV (46% of the mean size) in rev-vdW-DF2, 0.50 (55%) in r²SCAN+rVV10, 0.35 (39%) in optB88-vdW and 0.16 (18%) in RPBE. On average rev-vdW-DF2 put the 7 from the gas 0.56 eV (77%) too low, the 5 splittings on the surface 0.29 eV (31%) too low and the 3 recombinations 0.28 eV (22%) too high. In rev-vdW-DF2, 29 differences between them of over 0.2 eV (0.87 on average) were 58% off, and 86% had the right sign. So rev-vdW-DF2 missed our pass mark (0.2 eV and 25%, with differences under 50% off and 85% right in sign). RPBE met it. Trends between faces are barely tested. No measured case had a halogen, a precursor or a large ligand, or was on Mo or a silicide. That check is of clean faces. Among spectators only two values were checked, water's binding among O on Ru and CO's barrier to burning among O on Rh (with 0.44 of a layer, against the measured 0.5), and the mean absolute error was 0.18 eV (20% of the mean size) in rev-vdW-DF2, 0.33 (37%) in r²SCAN+rVV10, 0.18 (21%) in optB88-vdW and 0.27 (30%) in RPBE. These are too few for a pass."], "members": [{"member": "none", "r²SCAN+rVV10": -5.96, "optB88-vdW": -6.31, "RPBE": -2.99}, {"member": "hfac*, 1 in the cell, or 0.5 a nm² (hfac is hexafluoroacetylacetonate, C5HO2F6)", "note": "In DFT a rough band between a minimum of the reactants and one of the products showed no saddle above both, so the top is the highest minimum on it. Its own record lists doubts.", "rev-vdW-DF2": -5.84, "r²SCAN+rVV10": -6.36, "optB88-vdW": -6.31, "RPBE": -2.76}, {"member": "hfac*, 2 in the cell, or 1.1 a nm² (hfac is hexafluoroacetylacetonate, C5HO2F6)", "note": "On the lowest proposed path DFT couldn't converge this step's saddle, so the barrier is only an estimate, which may be too high or too low. Its own record lists doubts. ", "rev-vdW-DF2": -5.6, "r²SCAN+rVV10": -6.17, "optB88-vdW": -6.3, "RPBE": -1.56}, {"member": "CH3CH(CH2)CH3*, 3 in the cell, or 1.6 a nm² (CH3CH(CH2)CH3 is isobutyl, C4H9)", "note": "The Cu–O distance is already 2.33 Å in the minimum before this saddle, which is past what counts as a bond. Its own record lists doubts. ", "rev-vdW-DF2": -6.05, "r²SCAN+rVV10": -6.62, "optB88-vdW": -6.69, "RPBE": -2.16}, {"member": "C2H5*, 5 in the cell, or 2.7 a nm²", "note": "Its own record lists doubts.", "rev-vdW-DF2": -5.4, "r²SCAN+rVV10": -5.82, "optB88-vdW": -6.07, "RPBE": -1.32}, {"member": "CH3*, 5 in the cell, or 2.7 a nm²", "note": "Its own record lists doubts.", "rev-vdW-DF2": -5.99, "r²SCAN+rVV10": -6.29, "optB88-vdW": -6.53, "RPBE": -2.48}, {"member": "C2H5*, 7 in the cell, or 3.8 a nm²", "note": "Its own record lists doubts.", "rev-vdW-DF2": -3.97, "r²SCAN+rVV10": -4.63, "optB88-vdW": -4.68, "RPBE": 1.08}, {"member": "CH3*, 7 in the cell, or 3.8 a nm²", "note": "Its own record lists doubts.", "rev-vdW-DF2": -5.55, "r²SCAN+rVV10": -6.11, "optB88-vdW": -6.04, "RPBE": -1.46}, {"member": "H*, 20 in the cell, or 10.9 a nm²", "note": "Its own record lists doubts. ", "rev-vdW-DF2": -4.73, "r²SCAN+rVV10": -4.88, "optB88-vdW": -5.29, "RPBE": -0.94}, {"member": "Al*, 29 in the cell, or 15.9 a nm²", "note": "Its own record lists doubts.", "rev-vdW-DF2": -4.56, "r²SCAN+rVV10": -4.6, "optB88-vdW": -4.94, "RPBE": -2.25}, {"member": "Cu*, 40 in the cell, or 21.9 a nm²", "note": "On the lowest proposed path DFT couldn't converge this step's saddle, so the barrier is only an estimate, which may be too high or too low. Its own record lists doubts.", "rev-vdW-DF2": -2.78, "r²SCAN+rVV10": -3.92, "optB88-vdW": -2.96, "RPBE": 0.24}]}]}